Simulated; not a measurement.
{"formula": "SrCuTeO5", "space_group": "C2/c", "property": "relaxed structure and formation energy", "method": {"name": "r²SCAN+U (U = 3 eV on Cu)", "program": "dft", "known_error": "On oxides, oxysalts and halides of mono- and divalent Cu in our tests, each left out of the fit of its elements' energies, it missed measured formation enthalpies by 0.02 eV per atom on average. Its competing phases and elements may have used any of our builds. Put on one zero, their energies agreed within 0.13 meV per atom in nine of ten, but about one magnetic run in fifty ended in another state."}, "notes": ["A learned potential took the relaxation's first steps, and DFT finished it. No distortion of lower symmetry was looked for, except any that an order of spins or orbitals brings, so the crystal may be unstable against one.", "The values with spin–orbit coupling rest on a further run, with no atom moved and the spins started along c. All the others leave it out.", "The hull is built from a list of measured and predicted phases of these elements, in the same method. Most of those were relaxed by a learned potential and then loosely by DFT, which in a few left the potential's cell as it was.", "The energies of the metals with a U, and of O₂, F₂ and Cl₂, each have a shift that is fitted to measured formation enthalpies.", "A label such as O1 counts that element's sites, in the structure's order.", "The formation energy is relative to fcc Sr (ferromagnetic in r²SCAN, unlike the real metal; the moments lower that metal by about 8 meV per Sr atom), Cu's fitted energy, trigonal Te and O₂'s fitted energy.", "Our list of phases has no other structure of this formula, so none was compared.", "Its gap is called direct or indirect in the zone of the magnetic cell, which is twice as large as the crystal's primitive cell and folds its bands.", "In our tests on ten oxides and oxychlorides of divalent Cu, the gap in r²SCAN with a U missed measured ones by 0.4 eV on average, and was from 1.0 too narrow to 0.4 too wide.", "r²SCAN+U can choose the wrong magnetic order, or give one to a crystal that really has none."], "caution": "Some of these results are doubtful; see the notes after them.", "structure": {"cell": {"a": 6.334, "b": 9.511, "c": 7.351, "beta": 109.06}, "sites": [["Sr", "4e", 0, 0.3338, 0.25], ["Cu", "4e", 0, 0.6806, 0.25], ["Te", "4a", 0, 0, 0], ["O", "4e", 0, 0.069, 0.25], ["O", "8f", 0.0781, 0.1901, 0.5814], ["O", "8f", 0.1891, 0.4557, 0.9382]], "relaxed_in": "r²SCAN+U (U = 3 eV on Cu)", "before_relaxation": {"source": "a calculated one from the Alexandria database", "space_group": "C2/c", "cell": {"a": 6.498, "b": 9.631, "c": 7.471, "beta": 110.11}, "sites": [["Sr", "4e", 0, 0.3328, 0.25], ["Cu", "4e", 0, 0.6813, 0.25], ["Te", "4a", 0, 0, 0], ["O", "4e", 0, 0.0701, 0.25], ["O", "8f", 0.0799, 0.1911, 0.5832], ["O", "8f", 0.1896, 0.4566, 0.9327]]}}, "values": {"formation_energy_eV_per_atom": -1.705, "energy_above_hull_meV_per_atom": 44, "band_gap_eV": 1.61, "gap_is_direct": false, "least_direct_gap_eV": 1.67, "density_g_per_cm3": 5.69, "volume_Å3_per_atom": 13.08, "magnetic_order": "antiferromagnetic", "kind_of_order_is_decided_in_this_method": true, "net_moment_μB_per_formula_unit": 0.0, "formation_energy_with_spin_orbit_eV_per_atom": -1.697, "band_gap_with_spin_orbit_eV": 1.61, "dimensions_of_bonding": 3, "is_polar": false, "nearest_neighbours_Å": {"Cu–O": 1.92, "Te–O": 1.92, "Sr–O": 2.5}, "neighbours": {"Sr": "9 O (7 at 2.50 to 2.69 and 2 at 3.13 Å)", "Cu": "4 O (2 at 1.92 and 2 at 1.99 Å) [CuO₄, with angles of 99, 100, 101 and 130°]", "Te": "6 O (4 at 1.92 and 2 at 1.95 Å) [TeO₆ octahedron, angles 84 to 96°]", "O1": "2 Te at 1.95 Å (141° apart) and 1 Sr at 2.52 Å", "O2": "1 Te at 1.92 Å, 1 Cu at 1.92 Å (Te–O–Cu 135°) and 2 Sr at 2.56 and 2.69 Å", "O3": "1 Te at 1.92 Å, 1 Cu at 1.99 Å (Te–O–Cu 130°) and 2 Sr at 2.50 and 3.13 Å"}, "shortest_distances_of_other_pairs_Å": {"Sr–Cu": 3.3, "Sr–Te": 3.48}, "lowest_mixture_of_other_formulas": [{"formula": "SrTeO4", "space_group": "Pbcn", "share_of_atoms": 0.75, "formation_energy_eV_per_atom": -2.061, "structure_is_from": "the Materials Project"}, {"formula": "CuO", "space_group": "C2/c", "share_of_atoms": 0.25, "formation_energy_eV_per_atom": -0.813, "structure_is_from": "the Materials Project"}], "energy_above_that_mixture_meV_per_atom": 44}, "notes_on_the_results": {"notes": ["Through its 9 O, Sr shares edges with 4 Sr, 3 Cu and 4 Te, and corners with 2 Cu and 2 Te. Through its 4 O, Cu shares edges with 3 Sr, and corners with 2 Sr and 4 Te. Through its 6 O, Te shares edges with 4 Sr, and corners with 2 Sr, 4 Cu and 2 Te (Te–O–Te 141°).", "Occupations of the d shells' natural orbitals, out of 1 for each spin, with U = 3 eV on Cu: Cu, majority 1.00, 0.99 × 4 and minority 1.00, 0.99 × 3, 0.30.", "The electrons with a U may settle in several states, and this is the lowest that a search found in this cell."]}, "run_times": {"relaxation_and_ground_state": ["The learned potential PET-MAD, first guess at the structure, which DFT may not use (16 atoms): 12 s on 4 vCPUs (AMD EPYC).", "r²SCAN+U single point, 10 runs: from 8 s (16 atoms, 45 k-points, light settings) to 22 s (16 atoms, 45 k-points, spin-polarised, light settings) on 4 vCPUs (AMD EPYC), summing to 2.9 min.", "r²SCAN+U single point, 10 runs (spin-polarised): from 8 s (32 atoms, 24 k-points, light settings) to 34 s (32 atoms, 96 k-points) on 16 vCPUs, summing to 2.4 min.", "r²SCAN+U search for the lowest filling of the orbitals, 2 runs (spin-polarised, light settings): 11 s (16 atoms, 12 k-points) and 42 s (32 atoms, 8 k-points) on 4 vCPUs (AMD EPYC).", "r²SCAN+U relaxation (16 atoms, 45 k-points, spin-polarised, 6 steps): 19 s on 16 vCPUs (AMD EPYC).", "r²SCAN+U single point with band energies, 4 runs (32 atoms, spin-polarised): from 18 s (20 k-points, bands at 14 k-points) to 62 s (96 k-points, bands at 86 k-points) on 16 vCPUs (AMD EPYC), summing to 2.4 min.", "r²SCAN+U+SOC single point with band energies (32 atoms, 20 k-points, bands at 14 k-points): 54 s on 16 vCPUs (AMD EPYC).", "Together these used 1.9 vCPU-hours."]}}